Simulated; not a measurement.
{"formula": "C16H16ClN3O4", "space_group": "P-1", "property": "Bader charges", "method": {"name": "r²SCAN+rVV10, with Bader's analysis of the density", "program": "our DFT code", "known_error": "In our tests on over 100 crystals, our DFT code's and VASP's mean charges of an element differed by 0.01 e in the median, and by about 0.3 e at most, in perchlorates, where our DFT code's match a calculation with all the electrons."}, "notes": ["Sites are numbered by element in the order of the structure's list, and are given only where an element's atoms differ by 0.05 e or more.", "A Bader charge is not an oxidation state: in a salt it's usually smaller, and in an alloy it also counts how the atoms share the space.", "Our own script averages the atoms' charges, and gives any maximum of the density on a bond between two like atoms of a non-metal or metalloid to those atoms.", "The remaining notes are on the crystal's structure and ground state.", "In a crystal of molecules, the gap in r²SCAN+rVV10 was typically 35 to 45% narrower than by G₀W₀ in our tests."], "caution": "The crystal's structure or ground state is in some doubt; see the notes after the results.", "structure": {"cell": {"a": 8.866, "b": 10.189, "c": 11.12, "alpha": 123.15, "beta": 91.94, "gamma": 109.24}, "sites": [["C", "2i", 0.0611, 0.1682, 0.2475], ["C", "2i", 0.0513, 0.2994, 0.2443], ["C", "2i", 0.1245, 0.7355, 0.14], ["C", "2i", 0.1673, 0.2086, 0.3693], ["C", "2i", 0.1504, 0.4713, 0.3616], ["C", "2i", 0.1474, 0.6103, 0.3479], ["C", "2i", 0.1438, 0.2771, 0.8586], ["C", "2i", 0.2062, 0.7813, 0.5029], ["C", "2i", 0.2616, 0.3793, 0.4879], ["C", "2i", 0.256, 0.5132, 0.4852], ["C", "2i", 0.2465, 0.6783, 0.1653], ["C", "2i", 0.3526, 0.1532, 0.06], ["C", "2i", 0.3615, 0.6965, 0.6156], ["C", "2i", 0.375, 0.8305, 0.588], ["C", "2i", 0.3857, 0.6779, 0.1132], ["C", "2i", 0.4315, 0.7119, 0.0032], ["H", "2i", 0.0306, 0.7303, 0.8504], ["H", "2i", 0.0104, 0.9657, 0.845], ["H", "2i", 0.0226, 0.5746, 0.2917], ["H", "2i", 0.113, 0.7659, 0.5613], ["H", "2i", 0.0963, 0.1406, 0.767], ["H", "2i", 0.1769, 0.1061, 0.3704], ["H", "2i", 0.1669, 0.2958, 0.965], ["H", "2i", 0.2228, 0.0643, 0.0082], ["H", "2i", 0.2552, 0.3492, 0.8466], ["H", "2i", 0.3095, 0.7232, 0.7105], ["H", "2i", 0.3438, 0.4108, 0.5834], ["H", "2i", 0.3678, 0.2725, 0.1649], ["H", "2i", 0.4234, 0.0938, 0.079], ["H", "2i", 0.4164, 0.9576, 0.6939], ["H", "2i", 0.465, 0.8383, 0.5247], ["H", "2i", 0.4852, 0.7079, 0.6482], ["O", "2i", 0.024, 0.3423, 0.852], ["O", "2i", 0.1592, 0.8412, 0.1141], ["O", "2i", 0.3334, 0.6574, 0.8915], ["O", "2i", 0.4067, 0.1889, 0.9561], ["N", "2i", 0.2536, 0.6231, 0.2514], ["N", "2i", 0.39, 0.5918, 0.2523], ["N", "2i", 0.4692, 0.6243, 0.1687], ["Cl", "2i", 0.2056, 0.9529, 0.4936]], "relaxed_in": "r²SCAN+rVV10", "starting_structure": "a measured one from the Crystallography Open Database"}, "values": {"mean_charges_e": {"C": 0.34, "H": 0.07, "O": -1.18, "N": -0.5, "Cl": -0.31}, "charges_of_unlike_sites_e": {"C1": -0.05, "C2": -0.06, "C3": 1.73, "C4": -0.05, "C5": -0.03, "C6": 0.33, "C7": 0.39, "C8": 0.11, "C9": -0.04, "C10": -0.02, "C11": 0.45, "C12": 0.42, "C13": 0.01, "C14": 0.03, "C15": 0.51, "C16": 1.71, "H1": 0.08, "H2": 0.05, "H3": 0.12, "H4": 0.09, "H5": 0.06, "H6": 0.06, "H7": 0.05, "H8": 0.06, "H9": 0.12, "H10": 0.05, "H11": 0.07, "H12": 0.08, "H13": 0.06, "H14": 0.04, "H15": 0.04, "H16": 0.04, "O1": -1.16, "O2": -1.21, "O3": -1.21, "O4": -1.14, "N1": -0.82, "N2": -0.08, "N3": -0.6}, "mean_basin_volumes_Å3": {"C": 8.8, "H": 6.4, "O": 16.2, "N": 12.5, "Cl": 30.7}}, "ground_state": {"method": "r²SCAN+rVV10", "program": "our DFT code", "energy_above_hull_meV_per_atom": 282, "magnetic_order": "none"}, "notes_on_the_results": {"notes": ["The remaining notes are on the crystal's structure and ground state.", "The crystal's relaxation moved far from the starting structure.", "Its volume ends 8% smaller than in the measured structure from which it began. The calculation leaves out thermal and zero-point expansion."]}, "run_times": {"this_property": ["Our DFT code, r²SCAN+rVV10 single point with Bader charges (80 atoms, 60 k-points): 1.7 min on 16 vCPUs (Intel Xeon)."]}}